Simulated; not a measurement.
{"kind": "a ferroelectric domain wall's energy and its barrier to moving", "material": "HfO₂", "phase": "the polar orthorhombic phase (Pca2₁), with its long axis a, its polar and spacer layers of oxygen stacked along b, and its polar axis c. Its non-polar parent is taken as the cubic fluorite", "condition": "a bulk crystal strained across its polar axis, by −1% in both directions, with c relaxed, as in a film", "wall": "180° wall on (100), with the tetragonal pattern kept and the polar layers shifted by half a cell", "domains": "B is A under the operation (a,−b,−c) about a cation's site of the cubic fluorite. The tetragonal pattern is the oxygen columns' alternating shift along a.", "route": "As the wall moves, each oxygen stays within its own tetrahedron of cations.", "method": "Plane-wave PAW DFT at 0 K, with no applied field and no zero-point energy, in our DFT code, whose builds are named with the runs below. The main method is r²SCAN+rVV10, on whose forces the structures were relaxed. The periodic cell has 120 sites and two walls, and is 52 Å long. Its first two vectors are the single domain's, and its third was free, under that domain's own stress, so that the energies are enthalpies. The two domains were joined at a plane and relaxed. After a first, narrower search, the learned potential PET-MAD relaxed 180 shaken or shifted copies of one wall, in 2 rounds that each began from the lowest form so far. DFT relaxed 3 forms, that of the first search included, each with the second wall made an image of the first, and the wall's energy is half of the cell's excess. A form was barred if it changed the middle of a domain, moved the wall, left over 11.5 Å with no polar row or reversed the polarisation more than once. The step is a climbing elastic band of 15 images, on which one wall moves by 2.59 Å to its next like place, everywhere at once. PET-MAD relaxed 9 starting paths, and DFT 1 of them, with steps that the potential proposed. For those starts and steps, a rough term for long-range electric fields was added to the potential. r²SCAN and PBEsol each relaxed the main method's form again, on its own relaxed crystal's lattice, and its band too if that form lasted. The values in LDA and HSE06 are single points on the main method's structures, stretched to each one's own lattice, which tend to agree better than separate relaxations would. Our DFT code's energies are on a 4×4×1 k-mesh through Γ, where the relaxations had it shifted, at a cutoff of 540 eV (510 in HSE06). Its search for lower electronic states was on for each of those points, which were closed shells, without spin. A real wall moves far more easily, by small nuclei and with the help of heat.", "numerical_checks": "In a few early wurtzites and PbTiO₃, VASP's wall energies and barriers on the same structures lay within 3% of these. In 19 walls a search three times as wide changed no energy by over 0.1%, and lowered no barrier by over 3.4 mJ/m² (7%). In short cells of 17 wurtzites and PbTiO₃ the RPA's wall energies lay 3 to 14% over r²SCAN's, and its barriers within 9%. In AgI, CuI and CuBr its energies were 25 to 290% higher, and its barriers up to 41%. In nine fluorites its energies lay within 3%, but for the Pbca wall's, which were about 10 mJ/m² (35 to 71%) lower, and its barriers were up to 54% higher. In longer cells GaN's values moved by under 1%, and the energy and barrier of PbTiO₃'s 90° wall by 1.5 and 11%.", "series": ["The 180° wall on (100), with the tetragonal pattern kept and the polar layers shifted by half a cell, moving so that each oxygen stays within its own tetrahedron of cations, in bulk HfO₂ that is strained across its polar axis, changing the biaxial strain"], "lab_check": "No measured wall energy, barrier or binding energy was found for HfO₂ or ZrO₂, so these values are unchecked. Of the first twelve 180° walls calculated in Hf₀.₅Zr₀.₅O₂, the main method's lowest is the one that is locally Pbca, which is the one that has been imaged (PMC8814215). That is a weak test, since earlier calculations agree. A preprint's line scans find more La at two of HfO₂'s walls than in the domains (arXiv:2603.15041), and our mark, set beforehand, was that La paired with a vacancy binds by over 0.05 eV at more than half of the walls. It does so at four of the six that were calculated, one of them by only 0.07 eV, and the other two give no binding, since the vacancy hops. That too is weak, as it tests only a sign, and our rule for telling a hop was settled after those runs.", "doubts": ["Some of these results are doubtful; see the notes after them."], "wall_energy_mJ_per_m2": {"r²SCAN+rVV10": 543.8, "r²SCAN": 493.0, "PBEsol": 500.8, "LDA": 560.7, "HSE06": 463.0}, "barrier_to_one_step_mJ_per_m2": {"r²SCAN+rVV10": 14.0, "LDA": 19.0}, "frame": "The wall lies in the xy plane, with the domain A above it and B below, and a step moves it upwards, so that B grows. From the non-polar parent, A's cations are shifted against its anions towards +x, and B's towards −x, and at a 90° wall both towards +z as well. A row is a line of atoms along x.", "in_r²SCAN+rVV10": {"single_domain": {"lattice_Å": {"a": 5.179, "b": 4.967, "c": 5.076}, "tensile_stress_GPa": {"a": -5.3, "b": -5.1, "c": 0.0}, "change_of_polarisation_as_the_wall_passes_by_Berry_phases_µC_per_cm2": 114.3}, "expansion_across_the_wall_pm": 10, "offset_of_A's_cation_lattice_from_B's_along_x_and_y_pm": [-17, 0], "rows_across_the_wall": {"columns": "element, height above the wall (Å), shift along x (Å) from the middle of its four cations in the cubic parent", "rows": ["O -6.5 0.009", "O -6.5 0.551", "O -3.9 0.024", "O -3.9 0.498", "O -1.3 -0.015", "O -1.3 0.402", "O 1.3 -0.401", "O 1.3 0.015", "O 3.9 -0.498", "O 3.9 -0.024", "O 6.5 -0.550", "O 6.5 -0.009"]}, "bonds_and_charges": {"about": "An ion's neighbours are the counter-ions within 1.27 times the mean of its three shortest bonds.", "in_a_domain": {"Hf": {"ions_by_number_of_neighbours": {"7": 4}, "shortest_mean_longest_bond_Å": [2.019, 2.134, 2.212], "least_and_most_Bader_charge": [2.73, 2.73]}, "O": {"least_and_most_Bader_charge": [-1.37, -1.36]}}, "within_2.9_Å_of_the_wall": {"Hf": {"ions_by_number_of_neighbours": {"7": 6}, "shortest_mean_longest_bond_Å": [2.012, 2.142, 2.432], "least_and_most_Bader_charge": [2.73, 2.74]}, "O": {"least_and_most_Bader_charge": [-1.39, -1.34]}}, "the_same_at_the_top_of_the_step": {"O": {"least_and_most_Bader_charge": [-1.39, -1.34]}, "Hf": {"ions_by_number_of_neighbours": {"7": 4}, "shortest_mean_longest_bond_Å": [2.027, 2.146, 2.51], "least_and_most_Bader_charge": [2.72, 2.74]}}}, "step": {"wall's_area_in_the_cell_Å2": 25.2, "images'_energies_meV": [0, 5, 13, 17, 15, 13, 10, 13, 17, 22, 20, 18, 21, 15, 8, 3, 0], "share_of_the_step's_dipole_by_formal_charges": [0.0, 0.12, 0.23, 0.33, 0.37, 0.65, 0.38, 0.27, 0.45, 0.54, 0.51, 0.44, 0.59, 0.74, 0.83, 0.91, 1.0], "furthest_move": "O, by 0.59 Å", "order": "The cell's 2 moving rows go together."}}, "in_r²SCAN": {"lattice_Å": {"a": 5.194, "b": 4.98, "c": 5.09}, "tensile_stress_GPa": {"a": -5.0, "b": -5.0, "c": 0.0}, "change_of_polarisation_as_the_wall_passes_by_Berry_phases_µC_per_cm2": 110.9}, "in_PBEsol": {"lattice_Å": {"a": 5.176, "b": 4.967, "c": 5.075}, "tensile_stress_GPa": {"a": -5.0, "b": -4.8, "c": 0.0}, "change_of_polarisation_as_the_wall_passes_by_Berry_phases_µC_per_cm2": 114.8}, "band_edges": {"about": "On the k-mesh, with the potentials lined up in the middles of the domains.", "r²SCAN+rVV10": {"gap_of_a_single_domain_eV": 4.991, "gap_of_the_cell_with_walls_eV": 4.901, "shifts_of_its_valence_and_conduction_edges_eV": [0.05, -0.04]}, "HSE06": {"gap_of_a_single_domain_eV": 6.124, "gap_of_the_cell_with_walls_eV": 6.053, "shifts_of_its_valence_and_conduction_edges_eV": [0.05, -0.02]}}, "structure_in_r²SCAN+rVV10": {"about": "The atoms within 5.5 Å of the plane where the domains were joined, in Å.", "cell": [[5.076, 0.0, 0.0], [0.0, 4.967, 0.0], [0.002, 0.0, 51.992]], "atoms": ["Hf 0.072 0.080 -5.058", "Hf 2.624 2.400 -5.382", "O 1.857 4.038 -4.493", "O 4.360 4.048 -3.381", "O 1.368 1.422 -3.771", "O 3.900 1.439 -4.047", "Hf 0.051 2.402 -2.473", "Hf 2.619 0.074 -2.764", "O 1.721 3.512 -1.800", "O 4.223 3.486 -0.910", "O 1.268 1.127 -1.037", "O 3.843 1.124 -1.506", "Hf -0.075 0.055 0.131", "Hf 2.609 2.539 -0.131", "O 1.266 3.610 1.038", "O 3.768 3.609 1.506", "O 0.813 1.027 1.800", "O 3.388 1.003 0.910", "Hf -0.085 2.557 2.763", "Hf 2.482 -0.082 2.474", "O 1.165 3.905 3.771", "O 3.710 3.922 4.047", "O 0.677 1.554 4.493", "O 3.249 1.564 3.382", "Hf -0.090 -0.085 5.383", "Hf 2.461 2.563 5.059"]}, "notes_on_the_results": {"doubts": ["In r²SCAN: The band didn't converge, so no barrier that rests on it is given.", "So flat a band is near the limit of its relaxation. "]}, "run_times": ["r²SCAN+rVV10 relaxation of the unit cell in our DFT code, with starts or steps proposed by the learned potential PET-MAD, and its Berry phases, 2 runs (12 atoms): 73 to 95 s each on 8 vCPUs (AMD EPYC).", "r²SCAN+rVV10 relaxations and elastic bands of a clean wall in our DFT code, with starts or steps proposed by the learned potential PET-MAD and a rough term for long-range fields (120 atoms): 3,498 s on 16 vCPUs (AMD EPYC).", "search for a wall's forms by the learned potential PET-MAD, with a rough term for long-range fields, 2 runs (120 atoms): 305 to 660 s each on 16 vCPUs (Intel Xeon).", "r²SCAN+rVV10 relaxation of a clean wall in our DFT code, with starts or steps proposed by the learned potential PET-MAD, 4 runs (120 atoms): 171 to 288 s each on 16 vCPUs (AMD EPYC, Intel Xeon).", "search for a wall's paths by the learned potential PET-MAD, with a rough term for long-range fields (120 atoms): 466 s on 16 vCPUs (Intel Xeon).", "r²SCAN+rVV10 elastic band of a clean wall in our DFT code, with starts or steps proposed by the learned potential PET-MAD and a rough term for long-range fields (120 atoms): 6,512 s on 16 vCPUs (Intel Xeon).", "r²SCAN+rVV10 single points in our DFT code, with a search for lower electronic states (120 atoms): 688 s on 16 vCPUs (AMD EPYC).", "LDA relaxation of the unit cell in our DFT code, with starts or steps proposed by the learned potential PET-MAD, and its Berry phases, 2 runs (12 atoms): 55 to 97 s each on 8 vCPUs (AMD EPYC).", "LDA single points in our DFT code, with a search for lower electronic states (120 atoms): 178 s on 16 vCPUs (AMD EPYC).", "HSE06 relaxation of the unit cell in our DFT code, with starts or steps proposed by the learned potential PET-MAD, 2 runs (12 atoms): 63 to 91 s each on 8 vCPUs (AMD EPYC).", "HSE06 single points in our DFT code, with a search for lower electronic states (120 atoms): 139 s on one H100.", "r²SCAN relaxation of the unit cell in our DFT code, with starts or steps proposed by the learned potential PET-MAD, and its Berry phases, 2 runs (12 atoms): 61 to 95 s each on 8 vCPUs (AMD EPYC).", "r²SCAN relaxations and elastic bands of a clean wall in our DFT code, with starts or steps proposed by the learned potential PET-MAD and a rough term for long-range fields (120 atoms): 3,207 s on 16 vCPUs (AMD EPYC).", "r²SCAN relaxation of a clean wall in our DFT code, with starts or steps proposed by the learned potential PET-MAD, 2 runs (120 atoms): 146 to 160 s each on 16 vCPUs (AMD EPYC).", "r²SCAN elastic band of a clean wall in our DFT code, with starts or steps proposed by the learned potential PET-MAD and a rough term for long-range fields, 3 runs (120 atoms): 1,664 to 3,276 s each on 16 vCPUs (AMD EPYC).", "r²SCAN single points in our DFT code, with a search for lower electronic states (120 atoms): 1,417 s on 16 vCPUs (Intel Xeon Platinum 8488C).", "PBEsol relaxation of the unit cell in our DFT code, with starts or steps proposed by the learned potential PET-MAD, and its Berry phases, 2 runs (12 atoms): 63 to 70 s each on 8 vCPUs (AMD EPYC).", "PBEsol relaxations and elastic bands of a clean wall in our DFT code, with starts or steps proposed by the learned potential PET-MAD and a rough term for long-range fields (120 atoms): 2,939 s on 16 vCPUs (AMD EPYC).", "PBEsol relaxation of a clean wall in our DFT code, with starts or steps proposed by the learned potential PET-MAD, 2 runs (120 atoms): 107 to 123 s each on 16 vCPUs (AMD EPYC).", "PBEsol elastic band of a clean wall in our DFT code, with starts or steps proposed by the learned potential PET-MAD and a rough term for long-range fields, 2 runs (120 atoms): 1,484 to 3,420 s each on 16 vCPUs (AMD EPYC, Intel Xeon).", "PBEsol single points in our DFT code, with a search for lower electronic states (120 atoms): 288 s on 16 vCPUs (Intel Xeon)."]}